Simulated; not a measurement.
{"formula": "Zr2MnZn", "space_group": "P4/mmm", "property": "optical response and colour of a metal", "method": {"name": "r²SCAN", "program": "dft", "known_error": "In our tests on 21 metals, its reflectance near 633 nm missed the measured one by 4 percentage points in the median, but by 19 to 28 in copper, TiN and AuAl₂, and in an earlier test by 38 in VN."}, "notes": ["The spectrum is that of independent particles, without local fields or spin–orbit coupling. The free electrons' damping isn't calculated, but taken as 0.1 eV. The transitions between bands are smeared by 0.1 eV, and their lifetimes, which would smooth peaks and dips, are left out.", "A reflectance is a flat surface's at normal incidence, and the colour is that of its mirror reflection in daylight. They and ε are means over polarisations. The film is free-standing and has that mean ε, and the sunlight is AM1.5G. The sphere is far smaller than the wavelength, and a value for a range is a mean over photon energy.", "These are the figures of the magnetic order that is given, and can change much with that order. The plasma energy and colour can be far off if the moments are false.", "The lowest plasmon is taken as the first energy at which ε₁ rises through zero with an ε₂ under 2, or under 5 if that zero is sharp. The strongest peak of energy loss can lie far higher. Over 8 eV ε₁ often grazes zero, so the plasmon can be many eV wide, and another zero could have counted. Its energy hasn't been tested against measurement.", "The remaining notes are on the crystal's structure and ground state.", "r²SCAN can give a metal moments that are too large, or that the real one lacks, and can choose the wrong order."], "structure": {"cell": {"a": 4.797, "c": 3.248}, "sites": [["Zr", "2e", 0, 0.5, 0.5], ["Mn", "1a", 0, 0, 0], ["Zn", "1c", 0.5, 0.5, 0]], "relaxed_in": "r²SCAN", "starting_structure": "a calculated one from the Alexandria database"}, "values": {"unscreened_plasma_energy_of_free_electrons_eV": 3.95, "least_unscreened_plasma_energy_over_polarisations_eV": 3.57, "polarisation_of_plasmon_and_onset": "along c", "lowest_plasmon_eV": 15.27, "interband_onset_eV": null, "reflectance_percent": {"450 nm": 48, "550 nm": 48, "633 nm": 54, "650 nm": 55}, "permittivity_at_633_nm": {"ε1": -2.4, "ε2": 17}, "interband_ε2": {"0.5 eV": 60, "0.75 eV": 38, "1 eV": 29, "1.25 eV": 25, "1.5 eV": 26, "2 eV": 16, "3 eV": 14, "5 eV": 8.8}, "plasmonic_quality_−ε1/ε2_at_633_nm": 0.14, "colour_CIELAB": {"L*": 76, "a*": 3, "b*": 1, "C*": 3}, "sunlight_absorbed_by_an_opaque_piece_percent": 43, "daylight_through_a_10_nm_film_percent": 28, "width_of_hyperbolic_range_eV": 0.0, "absorption_of_a_small_sphere_in_water_um2_per_um3": {"400 to 700 nm": 16, "700 to 1350 nm": 5.5}, "mean_interband_ε2_from_800_to_2500_nm": 32}, "ground_state": {"method": "r²SCAN", "program": "dft", "energy_above_hull_meV_per_atom": 94, "magnetic_order": "ferromagnetic"}, "notes_on_the_results": {"notes": ["The free electrons' plasma energy is 3.95 eV (3.6 across c and 4.6 along c). The plasmon is given for light polarised along c, where the crystal conducts best. That polarisation's ε₁ first rises through zero at 1.30 eV, but with an ε₂ of 22 that is too damped to count as a plasmon. The lowest zero that is sharp, or has little loss, is the plasmon at 15.27 eV.", "For light polarised along c, the ε₂ of the transitions between bands is already over 1 at 0.3 eV, the lowest energy that is looked at, so no onset is given. A clear window, in which it stays under 1 just above the plasmon, is looked for only where the plasmon lies under 5 eV.", "The absorption of a small sphere of it in water has no strong, clear peak between 0.5 and 5 eV, but rises to 60 μm² per μm³ by 5 eV. The sphere's plasmon needs ε₁ near −3.5 and a small ε₂.", "From 2.47 eV to 3.26 eV, ε₁ is negative for one polarisation and positive for another, and that is the widest of several such stretches. But to count as hyperbolic it has to be larger in size than ε₂ in both, and no such range is 0.05 eV wide. Within that stretch it comes nearest at 3.00 eV, where ε is −1.8 + 13i across c and 2.3 + 15i along c."]}, "run_times": {"this_property": ["r²SCAN single point with independent-particle optics (4 atoms, 2,816 k-points, 704-point k-mesh for the optics, 66 bands, k·p interpolation between the k-points, spin-polarised): 79 s on 4 vCPUs (Intel Xeon)."]}}